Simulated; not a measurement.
{"material": "amorphous Ge₁₀Si₅S₈₅", "nominal_atomic_percent": {"Ge": 10.0, "S": 85.0, "Si": 5.0}, "how_its_cells_were_made": "A learned potential (a NEP) cooled 6 melts of about 100 atoms (starting temperature 1200 K) at 0.7 K/ps, under 0.3 GPa, and another, PET-MAD, annealed them. VASP, in r²SCAN+rVV10 without spin, then relaxed each glass's atoms and volume at 0 K. The melts were cooled under a load, which was chosen to bring six trial glasses near their measured densities. So fast a quench leaves more disorder than a real glass has, and the composition may really crystallise or unmix.", "cell": "Number 2 of 6. One cell's values scatter about the glass's.", "atoms_in_the_cell": {"Ge": 10, "S": 85, "Si": 5}, "structure": {"method": "A learned potential's quench, last relaxed in r²SCAN+rVV10 by our DFT code.", "cubic_cell_side_angstrom": 13.892, "positions_angstrom": {"Ge": [[8.83, 0.64, 9.3], [13.07, 9.24, 11.56], [3.27, 3.43, 8.96], [12.39, 6.39, 9.84], [12.38, 4.91, 6.62], [8.21, 2.53, 1.85], [9.84, 10.4, 5.56], [0.87, 12.16, 9.74], [2.15, 5.27, 1.67], [7.75, 10.0, 2.65]], "S": [[4.71, 6.32, 9.15], [10.68, 9.93, 7.57], [6.33, 7.32, 0.91], [7.48, 4.61, 1.56], [13.33, 13.8, 9.1], [13.57, 10.4, 0.72], [1.21, 2.3, 2.7], [3.74, 0.18, 2.01], [4.68, 11.35, 4.25], [7.69, 2.77, 7.27], [5.89, 9.12, 1.7], [10.2, 2.53, 0.83], [8.78, 3.74, 10.44], [10.54, 13.35, 2.67], [1.94, 4.41, 10.52], [7.39, 7.69, 12.89], [8.44, 5.51, 3.16], [11.04, 5.88, 8.12], [0.45, 4.83, 0.31], [2.34, 1.51, 1.2], [0.14, 6.25, 5.86], [7.87, 9.24, 10.1], [0.94, 2.45, 6.72], [6.8, 13.87, 8.61], [0.57, 6.86, 9.06], [9.56, 1.81, 7.54], [12.9, 0.32, 12.24], [1.8, 10.02, 5.28], [2.53, 3.74, 6.87], [5.7, 12.23, 13.35], [10.06, 12.7, 9.68], [12.47, 4.73, 3.31], [8.73, 6.25, 12.69], [12.89, 11.23, 4.14], [9.49, 12.57, 6.01], [7.5, 4.83, 11.5], [8.23, 2.15, 4.05], [4.08, 5.23, 12.84], [8.24, 4.62, 6.55], [5.84, 10.64, 12.28], [13.73, 2.03, 11.55], [4.9, 1.33, 10.94], [12.13, 5.01, 11.63], [2.12, 3.98, 3.52], [7.65, 10.76, 11.25], [5.37, 1.18, 2.6], [5.84, 12.01, 5.82], [5.44, 7.2, 7.5], [6.13, 10.38, 7.05], [12.83, 0.35, 0.43], [13.72, 10.19, 9.65], [7.41, 12.2, 2.64], [0.69, 7.78, 12.33], [5.43, 4.12, 4.46], [5.9, 13.52, 10.43], [8.16, 9.13, 4.7], [12.34, 10.78, 13.03], [6.68, 1.21, 0.91], [9.45, 13.17, 13.5], [3.32, 1.27, 9.57], [11.98, 3.1, 10.99], [3.08, 10.22, 8.32], [2.29, 12.59, 11.45], [2.74, 11.79, 4.65], [11.31, 8.1, 10.83], [9.38, 10.06, 1.11], [1.83, 7.49, 1.69], [2.28, 10.95, 12.68], [2.15, 12.03, 7.92], [12.61, 13.01, 7.33], [5.02, 10.69, 8.76], [8.81, 1.76, 11.25], [0.02, 7.73, 7.28], [1.36, 11.59, 0.51], [11.12, 4.38, 4.81], [2.95, 3.61, 12.08], [5.09, 6.18, 4.36], [12.52, 6.81, 3.05], [12.08, 7.31, 1.09], [13.26, 3.2, 7.81], [4.14, 4.62, 0.88], [0.46, 9.77, 3.81], [5.3, 4.32, 9.19], [4.05, 6.86, 5.96], [11.22, 10.08, 3.85]], "Si": [[10.68, 12.08, 7.73], [7.58, 4.13, 4.56], [0.21, 6.96, 0.37], [10.74, 0.48, 0.82], [9.2, 12.16, 1.48]]}}, "density": {"method": "The volume that VASP's r²SCAN+rVV10 gave after the learned potential's quench.", "known_error": "It was about 4% under the measured density in 32 chalcogenide glasses and films.", "g_per_cm3": 2.22}, "thermal_conductivity": {"method": "Calculated by the harmonic theory of Allen and Feldman, in r²SCAN+rVV10 without spin, by our plane-wave PAW DFT code. That relaxed the cell's atoms again at its volume, to 0.003 eV/Å, and found its force constants by perturbation theory, at 300 eV and Γ. They were interpolated to 4×4×4 wavevectors, with the long-ranged forces of the Born charges. A mode's diffusivity sums its couplings to the others by the heat flux, and we gave that sum's delta function a Gaussian's standard deviation of 0.63 meV, which is four spacings of the lower half of the modes. The modes have Bose–Einstein statistics, and the structure is frozen at every temperature. Anharmonicity, the long free paths of sound waves, any electrons' heat and a film's interfaces are left out.", "known_error": "It usually reads low, and it failed its check on changes. For about 35 chalcogenide glasses and films at room temperature, it gave a median of about 0.75 of the measured value, and 0.6 to 1.15 for eight in ten. Most bulk selenides read about 0.7, as did Ge₂Sb₂Te₅, the best-measured film, while one laboratory's films and two Te-rich glasses mostly read high. It followed the changes among bulk Ge–Ga–Se glasses, but among like tellurides it did worse than assuming none. Other temperatures are unchecked, and many such glasses soften or crystallise below 600 K.", "at_300_k_w_per_m_k": 0.186, "along_x_y_and_z_at_300_k_w_per_m_k": [0.158, 0.179, 0.22], "by_temperature_w_per_m_k": {"100 K": 0.158, "150 K": 0.173, "200 K": 0.18, "250 K": 0.184, "300 K": 0.186, "400 K": 0.188, "500 K": 0.19, "600 K": 0.19}}, "dielectric_response": {"method": "Perturbation theory in r²SCAN+rVV10 by our DFT code, on one shifted k-point, with the ions' part from the harmonic modes at Γ. One soft mode can dominate that part in a cell.", "known_error": "These weren't checked against measurements, and defect levels in a quenched cell's gap can inflate them. In 99 chalcogenide cells the electronic constant was a median 6% above that of a method in VASP, and the static one 9%.", "electronic_dielectric_constant": 4.68, "static_dielectric_constant": 5.58, "mean_born_charges_e": {"Ge": 2.47, "S": -0.44, "Si": 2.46}}, "run_times": ["r²SCAN+rVV10 relaxation, perturbation theory with a field and Allen–Feldman sums in our DFT code (100 atoms): 443 s on 16 vCPUs (AMD EPYC)."]}